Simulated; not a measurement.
{"formula": "NbN", "space_group": "P-62m", "property": "relaxed structure and formation energy", "method": {"name": "r²SCAN", "program": "dft", "known_error": "On compounds other than oxides and halides in our tests, it missed measured formation enthalpies by 0.06 eV per atom and volumes by 1.6% on average. Its competing phases and elements may have used any of our builds. Put on one zero, their energies agreed within 0.13 meV per atom in nine of ten, but about one magnetic run in fifty ended in another state."}, "notes": ["A learned potential took the relaxation's first steps, and DFT finished it. No distortion of lower symmetry was looked for, except any that an order of spins or orbitals brings, so the crystal may be unstable against one.", "The hull is built from a list of measured and predicted phases of these elements, in the same method. Most of those were relaxed by a learned potential and then loosely by DFT, which in a few left the potential's cell as it was.", "In our tests the cohesive energies of 22 transition metals missed by 0.4 eV per atom on average, and a compound carries its elements' errors in proportion.", "The states at the Fermi level are averaged over about 0.1 eV.", "A label such as Nb1 counts that element's sites, in the structure's order.", "The formation energy is relative to bcc Nb and N₂ molecules."], "structure": {"cell": {"a": 5.225, "c": 2.909}, "sites": [["Nb", "1a", 0, 0, 0], ["Nb", "2d", "1/3", "2/3", 0.5], ["N", "3f", 0.3907, 0, 0]], "relaxed_in": "r²SCAN", "before_relaxation": {"source": "a calculated one from the Alexandria database", "space_group": "P-62m", "cell": {"a": 5.269, "c": 2.936}, "sites": [["Nb", "1a", 0, 0, 0], ["Nb", "2d", "1/3", "2/3", 0.5], ["N", "3f", 0.3904, 0, 0]]}}, "values": {"formation_energy_eV_per_atom": -1.338, "energy_above_hull_meV_per_atom": 0, "cohesive_energy_eV_per_atom": 6.95, "band_gap_eV": 0.0, "states_at_fermi_level_per_eV_per_atom": 0.12, "unenhanced_sommerfeld_coefficient_mJ_per_K2_per_mol_of_atoms": 0.27, "density_g_per_cm3": 7.75, "volume_Å3_per_atom": 11.46, "magnetic_order": "none", "dimensions_of_bonding": 3, "is_polar": false, "nearest_neighbours_Å": {"Nb–N": 2.04}, "neighbours": {"Nb1": "3 N at 2.04 Å and 14 Nb (2 at 2.91 and 12 at 3.35 Å)", "Nb2": "6 N at 2.17 Å and 11 Nb (2 at 2.91, 3 at 3.02 and 6 at 3.35 Å) [NbN₆ trigonal prism]", "N": "5 Nb (1 at 2.04 and 4 at 2.17 Å)"}, "lowest_mixture_of_other_formulas": [{"formula": "Nb5N6", "space_group": "P6_3/mcm", "share_of_atoms": 0.786, "formation_energy_eV_per_atom": -1.285, "structure_is_from": "the Materials Project"}, {"formula": "Nb2N", "space_group": "P-31m", "share_of_atoms": 0.214, "formation_energy_eV_per_atom": -1.052, "structure_is_from": "the Materials Project"}], "energy_above_that_mixture_meV_per_atom": -103}, "measured": ["Measured on NbN (phase not stated): Sommerfeld coefficient 1.3 mJ/(K²·mol of atoms) (low-temperature specific heat).", "Measured on NbN (δ, cubic, Fm-3m): band gap 0 eV (a metal, no gap).", "Measured on NbN (phase not stated): band gap 0 eV (a metal, no gap).", "Measured on NbN (Fm-3m): band gap 0 eV (a metal, no gap).", "Measured on NbN (NaCl type, Fm-3m): cohesive energy 7.49 eV per atom.", "Measured on NbN (phase not stated): cohesive energy 347 kcal/mol.", "Measured on NbN (phase not stated): cohesive energy 7.52 eV per atom.", "Measured on NbN (phase not stated): density 8470 kg/m³.", "Measured on NbN (δ, cubic, Fm-3m): density 8.3 g/cm³.", "Measured on NbN (phase not stated): formation enthalpy -59 kcal/mol (298 K).", "Measured on NbN (phase not stated): formation enthalpy -236.4 kJ/mol (298.15 K).", "Measured on NbN (phase not stated): formation enthalpy -56.2 kcal/mol (298 K).", "Measured on NbN (Fm-3m): volume 10.52 Å³/atom (diffraction).", "Measured on NbN (Fm-3m): volume 10.57 Å³/atom (diffraction).", "Measured on NbN (Fm-3m): volume 10.47 Å³/atom (diffraction)."], "notes_on_the_results": {"notes": ["Through its 3 N, Nb1 shares corners with 12 Nb (Nb–N–Nb 105°). Through its 6 N, Nb2 shares faces with 2 Nb, edges with 3 Nb, and corners with 12 Nb (Nb–N–Nb 105 to 149°).", "Another structure of this formula, one from the Materials Project in space group P-6m2, lies 6 meV per atom above the crystal.", "The relaxed crystal is itself among the listed phases, one built by analogy with a form of TaN.", "No lower state came from starting with parallel spins."]}, "run_times": {"relaxation_and_ground_state": ["The learned potential PET-MAD, first guess at the structure, which DFT may not use (6 atoms): 11 s on 4 vCPUs (AMD EPYC).", "r²SCAN single point, 5 runs (6 atoms): from 6 s (588 k-points, light settings) to 10 s (588 k-points, spin-polarised, light settings) on 4 vCPUs (AMD EPYC), summing to 44 s.", "r²SCAN relaxation (6 atoms, 637 k-points, 5 steps): 10 s on 4 vCPUs (AMD EPYC).", "r²SCAN relaxation (6 atoms, 1,700 k-points, 6 steps): 11 s on 16 vCPUs (AMD EPYC).", "r²SCAN single point with band energies (6 atoms, 896 k-points, bands at 276 k-points): 14 s on 4 vCPUs (AMD EPYC).", "Together these used 8.2 vCPU-minutes."]}}